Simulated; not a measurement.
{"series": "The ions of RhHₙ, in the gas", "what_changes": "the number of H ligands, n", "about": "These values are gathered from the members' own records, and the series may have further members that aren't given here. A pair of members is compared in the methods that have both. The methods disagree on it if two put it in opposite orders, each by more than any stated margin, and it's otherwise too close to tell if one is within that margin. Signs are counted likewise. A percentage is null where the mean size is within the margin. Agreement between methods doesn't show that they're right.", "quantities": [{"quantity": "the vertical ionisation energy, in eV", "methods_and_checks": ["Single points in PySCF, in a triple-zeta basis with diffuse functions (quadruple zeta for CCSD(T)), on ωB97X-D3(BJ) structures, with a shared spin–orbit shift and, unless the value is vertical, zero-point energy. A member may never have been made. The check that follows covers only the members that are marked as within it. On 24 measured vertical ionisation energies of transition metals' compounds (d⁰ and d¹⁰ halides and oxides, metallocenes and two carbonyls), ωB97M-V is off by a mean of 0.22 eV (2.3%), which passes the limit of 5% that was set beforehand, as do its trends."], "members": [{"member": "RhH", "note": "In the reference determinant of B2GP-PLYP-D3(BJ), RhH⁺ at the neutral's structure is a mixture of spins (⟨S²⟩ is 0.98, against 0.75 for a pure doublet), which makes B2GP-PLYP-D3(BJ) less sure.", "ωB97M-V": 8.29, "PBE0-D3(BJ)": 8.56, "r²SCAN-D4": 8.7, "B2GP-PLYP-D3(BJ)": 8.55, "CCSD(T)": 8.4}, {"member": "RhH3", "ωB97M-V": 9.34, "PBE0-D3(BJ)": 9.34, "r²SCAN-D4": 9.39, "B2GP-PLYP-D3(BJ)": 9.44, "CCSD(T)": 9.44}], "agreement": {"margin": 0.05, "all methods": {"on_each_member's_sign": {"agree": 2, "disagree": 0}, "on_each_pair's_order": {"agree": 1, "disagree": 0}}, "PBE0-D3(BJ) against ωB97M-V": {"on_each_member's_sign": {"agree": 2, "disagree": 0}, "on_each_pair's_order": {"agree": 1, "disagree": 0}, "mean_difference": 0.135, "mean_absolute_difference_as_percent_of_the_mean_size": 1.5, "mean_absolute_difference_in_changes_between_members_as_percent_of_their_mean_size": 25.7}, "r²SCAN-D4 against ωB97M-V": {"on_each_member's_sign": {"agree": 2, "disagree": 0}, "on_each_pair's_order": {"agree": 1, "disagree": 0}, "mean_difference": 0.23, "mean_absolute_difference_as_percent_of_the_mean_size": 2.6, "mean_absolute_difference_in_changes_between_members_as_percent_of_their_mean_size": 34.3}, "B2GP-PLYP-D3(BJ) against ωB97M-V": {"on_each_member's_sign": {"agree": 2, "disagree": 0}, "on_each_pair's_order": {"agree": 1, "disagree": 0}, "mean_difference": 0.18, "mean_absolute_difference_as_percent_of_the_mean_size": 2.0, "mean_absolute_difference_in_changes_between_members_as_percent_of_their_mean_size": 15.2}, "CCSD(T) against ωB97M-V": {"on_each_member's_sign": {"agree": 2, "disagree": 0}, "on_each_pair's_order": {"agree": 1, "disagree": 0}, "mean_difference": 0.105, "mean_absolute_difference_as_percent_of_the_mean_size": 1.2, "mean_absolute_difference_in_changes_between_members_as_percent_of_their_mean_size": 1.0}}}, {"quantity": "the adiabatic ionisation energy, in eV", "methods_and_checks": ["Single points in PySCF, in a triple-zeta basis with diffuse functions (quadruple zeta for CCSD(T)), on ωB97X-D3(BJ) structures, with a shared spin–orbit shift and, unless the value is vertical, zero-point energy. A member may never have been made. Each ion has the lowest form that any start reached. Other isomers weren't searched for, and may lie lower. The check that follows covers only the members that are marked as within it. On 23 measured adiabatic ionisation energies of transition metals' compounds (small oxides, carbonyls, Cp compounds and three monofluorides), ωB97M-V is off by a mean of 0.22 eV (2.9%), which passes the limit of 5% that was set beforehand, as do its trends."], "members": [{"member": "RhH", "ωB97M-V": 8.26, "PBE0-D3(BJ)": 8.54, "r²SCAN-D4": 8.69, "B2GP-PLYP-D3(BJ)": 8.47, "CCSD(T)": 8.39}, {"member": "RhH3", "note": "RhH3⁺ has 1 new H–H contact at a bonding distance (0.85 Å). So this value isn't comparable with an intact ion's.", "ωB97M-V": 8.38, "PBE0-D3(BJ)": 8.48, "r²SCAN-D4": 8.72, "B2GP-PLYP-D3(BJ)": 8.6, "CCSD(T)": 8.6}], "agreement": {"margin": 0.05, "all methods": {"on_each_member's_sign": {"agree": 2, "disagree": 0}, "on_each_pair's_order": {"agree": 0, "disagree": 1}}, "PBE0-D3(BJ) against ωB97M-V": {"on_each_member's_sign": {"agree": 2, "disagree": 0}, "on_each_pair's_order": {"agree": 0, "disagree": 1}, "mean_difference": 0.19, "mean_absolute_difference_as_percent_of_the_mean_size": 2.3, "mean_absolute_difference_in_changes_between_members_as_percent_of_their_mean_size": 150.0}, "r²SCAN-D4 against ωB97M-V": {"on_each_member's_sign": {"agree": 2, "disagree": 0}, "on_each_pair's_order": {"agree": 0, "disagree": 0, "too_close_to_tell": 1}, "mean_difference": 0.385, "mean_absolute_difference_as_percent_of_the_mean_size": 4.6, "mean_absolute_difference_in_changes_between_members_as_percent_of_their_mean_size": 75.0}, "B2GP-PLYP-D3(BJ) against ωB97M-V": {"on_each_member's_sign": {"agree": 2, "disagree": 0}, "on_each_pair's_order": {"agree": 1, "disagree": 0}, "mean_difference": 0.215, "mean_absolute_difference_as_percent_of_the_mean_size": 2.6, "mean_absolute_difference_in_changes_between_members_as_percent_of_their_mean_size": 8.3}, "CCSD(T) against ωB97M-V": {"on_each_member's_sign": {"agree": 2, "disagree": 0}, "on_each_pair's_order": {"agree": 1, "disagree": 0}, "mean_difference": 0.175, "mean_absolute_difference_as_percent_of_the_mean_size": 2.1, "mean_absolute_difference_in_changes_between_members_as_percent_of_their_mean_size": 75.0}}}, {"quantity": "the adiabatic electron affinity, in eV", "methods_and_checks": ["Single points in PySCF, in a triple-zeta basis with diffuse functions (quadruple zeta for CCSD(T)), on ωB97X-D3(BJ) structures, with a shared spin–orbit shift and, unless the value is vertical, zero-point energy. A member may never have been made. Each ion has the lowest form that any start reached. Other isomers weren't searched for, and may lie lower. The check that follows covers only the members that are marked as within it. On 36 measured adiabatic electron affinities of transition metals' compounds (mostly oxides and carbonyls, with only two halides), ωB97M-V is off by a mean of 0.20 eV (9.8%), which passes the limit of 12% that was set beforehand, as do its trends."], "members": [{"member": "RhH", "note": "In the reference determinant of CCSD(T), RhH⁻ is a mixture of spins (⟨S²⟩ is 1.13, against 0.75 for a pure doublet), which makes CCSD(T) and B2GP-PLYP-D3(BJ) less sure.", "ωB97M-V": 0.78, "PBE0-D3(BJ)": 0.8, "r²SCAN-D4": 0.91, "B2GP-PLYP-D3(BJ)": 0.62, "CCSD(T)": 0.95}, {"member": "RhH3", "ωB97M-V": 0.56, "PBE0-D3(BJ)": 0.5, "r²SCAN-D4": 0.45, "B2GP-PLYP-D3(BJ)": 0.32, "CCSD(T)": 0.4}], "agreement": {"margin": 0.05, "all methods": {"on_each_member's_sign": {"agree": 2, "disagree": 0}, "on_each_pair's_order": {"agree": 1, "disagree": 0}}, "PBE0-D3(BJ) against ωB97M-V": {"on_each_member's_sign": {"agree": 2, "disagree": 0}, "on_each_pair's_order": {"agree": 1, "disagree": 0}, "mean_difference": -0.02, "mean_absolute_difference_as_percent_of_the_mean_size": 6.0, "mean_absolute_difference_in_changes_between_members_as_percent_of_their_mean_size": 36.4}, "r²SCAN-D4 against ωB97M-V": {"on_each_member's_sign": {"agree": 2, "disagree": 0}, "on_each_pair's_order": {"agree": 1, "disagree": 0}, "mean_difference": 0.01, "mean_absolute_difference_as_percent_of_the_mean_size": 17.9, "mean_absolute_difference_in_changes_between_members_as_percent_of_their_mean_size": 109.1}, "B2GP-PLYP-D3(BJ) against ωB97M-V": {"on_each_member's_sign": {"agree": 2, "disagree": 0}, "on_each_pair's_order": {"agree": 1, "disagree": 0}, "mean_difference": -0.2, "mean_absolute_difference_as_percent_of_the_mean_size": 29.9, "mean_absolute_difference_in_changes_between_members_as_percent_of_their_mean_size": 36.4}, "CCSD(T) against ωB97M-V": {"on_each_member's_sign": {"agree": 2, "disagree": 0}, "on_each_pair's_order": {"agree": 1, "disagree": 0}, "mean_difference": 0.005, "mean_absolute_difference_as_percent_of_the_mean_size": 24.6, "mean_absolute_difference_in_changes_between_members_as_percent_of_their_mean_size": 150.0}}}, {"quantity": "the peak of the total cross section for ionisation by electrons, in Å²", "methods_and_checks": ["The binary-encounter-Bethe (BEB) model, on PySCF's Hartree–Fock orbitals with its threshold moved to DFT's ionisation energy, or on G₀W₀'s levels from ωB97X-D3(BJ). Both have core potentials beyond Ne. On 1 measured peak cross section of a transition metal's compound, BEB on Hartree–Fock's levels is off by 0.30 Å² (2.0%), but that is too few to judge."], "members": [{"member": "RhH", "BEB on Hartree–Fock's levels": 6.45, "BEB on G₀W₀'s levels": 7.79}, {"member": "RhH3", "BEB on Hartree–Fock's levels": 7.76, "BEB on G₀W₀'s levels": 8.48}], "agreement": {"BEB on G₀W₀'s levels against BEB on Hartree–Fock's levels": {"on_each_member's_sign": {"agree": 2, "disagree": 0}, "on_each_pair's_order": {"agree": 1, "disagree": 0}, "mean_difference": 1.03, "mean_absolute_difference_as_percent_of_the_mean_size": 14.5, "mean_absolute_difference_in_changes_between_members_as_percent_of_their_mean_size": 47.3}}}, {"quantity": "the mean static electronic polarisability, in Å³", "methods_and_checks": ["ωB97M-V without its VV10 term, in PySCF, with all electrons in x2c-TZVPPall and diffuse functions. The polarisability is the electronic part alone, from the dipole in small static fields. The check that follows covers only the members that are marked as within it. On 16 measured polarisabilities (of hydrides, halides, three metallocenes and OsO4), ωB97M-V is off by a mean of 0.31 Å³ (3.6%), which passes the limit of 6% that was set beforehand, as do its trends."], "members": [{"member": "RhH", "ωB97M-V": 5.98}, {"member": "RhH3", "ωB97M-V": 5.37}]}]}